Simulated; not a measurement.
{"property": "adsorption energy", "adsorbate": "N2H4", "adsorbate_name": "hydrazine", "adsorbate_formula": "H4N2", "surface": "bare RuAl(110)", "series": ["Adsorption of N2H4 on bare silicides and aluminides, changing the compound"], "definition": "The energy of the slab with one adsorbate, less those of the relaxed clean slab and the free adsorbate, so that a negative one means binding. It has no zero-point, thermal or spin–orbit term.", "method": "Plane-wave PAW DFT, with a dipole correction and Gaussian smearing of 0.2 eV, extrapolated to none. r²SCAN+rVV10 relaxed the slabs at a cutoff of 570 eV with a shifted 2×2 mesh, and their energies are single points with a Γ-centred 3×3 mesh. rev-vdW-DF2, vdW-DF2 and RPBE each relaxed the lowest structure and its references again, with no search of its own (so a looser form may be lower in it) and with the slab scaled to its own lattice, at 510 eV (570 for vdW-DF2). The free adsorbate is in a box, at Γ with 0.01 eV of smearing. The DFT code's cutoffs are the middle of a smooth edge, and its single points have its search for lower electronic states. The slab's runs have no spin, though r²SCAN+rVV10 would lower the clean one's free energy at this smearing by 0.04 eV by making it magnetic, which is probably an artefact.", "slab": "The slab was cut from the bulk crystal, with 4 atomic layers. The lowest 2 are held at the bulk's places. Its cell has 32 Ru and 32 Al, and one adsorbate on one side, which is 1.00 per nm².", "search": "The learned potential PET-MAD with D3 and another learned potential proposed poses from 208 starts and 48 further moves. DFT took a few steps in 10 trials, and went on to relax 2. The search was for the whole molecule, and didn't look for its reactions, whose products may lie much lower. Starts were put in contact, so a barrier may lie between the gas and a structure here.", "known_errors": "Against 16 measured energies of NH₃ and small organic molecules on Cu, Ag, Au and Pt, r²SCAN+rVV10 failed our check. It missed them by 0.22 eV on average (31% of their mean), always binding too strongly, and changes between like cases by 0.22 eV (42%). The other methods' errors in the energies were 11% in rev-vdW-DF2, 34% in vdW-DF2 and 55% in RPBE (4 cases). Against the RPA on its own structures, on Cu, Ru, Mo and TiN, r²SCAN+rVV10 bound molecules more strongly by 0.42 eV on average (44%, in 38 cases), and atoms and radicals by 0.45 eV (12%, in 17). rev-vdW-DF2 did so by 21% and 13%. In 70 random cases, two searches that were at least as thorough as this one differed by over 0.05 eV in five (by up to 1.2 eV, or about 50%), and in a sixth only one of them found a minimum with the molecule whole. So a lower structure is missed in a few per cent or more. In 25 cases, 1.3 to 2 times the area moved the energy by 0.02 eV on average (1%), and 0.19 at most. On ten metallic faces two more held layers moved CO's and O's energies by 0.06 eV on average (2%), and by 0.13 at most.", "adsorption_energy_eV": {"r²SCAN+rVV10": -1.65, "rev-vdW-DF2": -1.48, "vdW-DF2": -0.92, "RPBE": -0.71}, "agreement": "The 4 functionals agree on the sign. They span 0.94 eV, or 57% of r²SCAN+rVV10's value.", "log10_of_the_desorption_rate_per_s": {"about": "Only an estimate, which takes the binding energy for the barrier. Its prefactor of 1e15 per second is assumed, and could be off by two or three powers of ten. Each 0.1 eV of error in the energy is about another, and r²SCAN+rVV10 mostly binds too strongly, so the true rate is probably higher, and may lie outside the range. A reaction may come first.", "150 °C": {"r²SCAN+rVV10": -5, "range_over_the_functionals": [-5, 7]}, "300 °C": {"r²SCAN+rVV10": 0, "range_over_the_functionals": [0, 9]}}, "in_r²SCAN+rVV10": {"geometry": {"about": "A bond here is a distance within 0.4 Å of the sum of two covalent radii, or 0.3 Å with H.", "binding": "2 of its N are each bonded to 1 Ru of the surface.", "bonds_to_the_surface": {"adsorbate N (which had bonds to 2 H and 1 N) to surface Ru": {"ang": [2.21, 2.21], "bond_index_ICOBI": [0.32, 0.32]}}, "height_of_its_lowest_N_over_the_outermost_Al_and_Ru_ang": 2.2, "its_most_changed_bonds_free_and_adsorbed_ang": {"N–N": [[1.434, 1.479]], "N–H": [[1.011, 1.017], [1.011, 1.017], [1.015, 1.017], [1.015, 1.016]]}, "largest_move_in_the_slab_but_for_H_ang": {"Ru": 0.13}, "shortest_distance_to_its_periodic_images_ang": 7.58}, "parts_of_the_energy_eV": {"straining_the_slab": 0.15, "straining_the_adsorbate": 0.34, "joining_the_two_in_those_shapes": -2.14}, "rVV10's_term_within_the_whole_eV": -0.27, "bader_charges_e": {"net_on_the_adsorbate's_atoms": 0.16, "at_its_closest_bonds_before_and_after": {"adsorbate N (which had bonds to 2 H and 1 N)": [-0.69, -0.73], "surface Ru": [-1.84, -1.56]}}, "dipole_of_the_free_adsorbate_debye": 1.91, "work_function_clean_and_covered_eV": [4.82, 3.37], "d_band_centre_of_the_clean_site_from_the_fermi_level_eV": {"Ru": -0.92}, "vibrations": {"about": "Harmonic and unscaled. The slab is fixed. Modes against the surface are rough, and those under 100 cm⁻¹ aren't listed.", "free_per_cm": [3555, 3549, 3451, 3439, 1686, 1671, 1332, 1302, 1119, 990, 799, 427], "adsorbed_per_cm": [3521, 3505, 3425, 3413, 1615, 1595, 1377, 1147, 1102, 1084, 843, 473, 436, 413, 300, 185, 103], "change_of_zero_point_energy_on_adsorption_eV": 0.08}, "other_relaxed_structures": [{"binding": "1 of its N is bonded to 1 Ru of the surface.", "closest_bonds": ["adsorbate N (which had bonds to 2 H and 1 N) to surface Ru, 2.19 Å"], "energy_from_the_same_zero_eV": -1.38}], "structure": {"about": "In Å, from the slab's nearest atom, with z along the outward normal.", "cell_ang": [[11.907, 0.0, 0.0], [-5.954, 8.42, 0.0], [0.0, 0.0, 23.0]], "adsorbate": ["N 0.70 -0.08 2.09", "N 2.17 0.07 2.09", "H 0.28 0.59 2.73", "H 0.49 -1.01 2.44", "H 2.58 -0.60 2.73", "H 2.38 1.00 2.44"], "nearest_atoms_of_the_slab": ["Ru 0.00 0.00 0.00", "Ru 2.86 -0.01 0.00", "Al 1.44 -2.18 -0.20", "Al 1.43 2.17 -0.20", "Al -1.53 -2.08 -0.12", "Al 4.39 2.07 -0.12", "Al 4.39 -2.09 -0.11", "Al -1.53 2.08 -0.11", "Ru -0.08 -4.23 -0.12", "Ru 2.94 4.22 -0.12"]}}, "as_the_other_functionals_relaxed_it": {"rev-vdW-DF2": {"lattice_longer_by_percent": 0.5, "bond_from_its_N_to_Ru_ang": 2.21}, "vdW-DF2": {"lattice_longer_by_percent": 2.7, "bond_from_its_N_to_Ru_ang": 2.33}, "RPBE": {"lattice_longer_by_percent": 1.5, "bond_from_its_N_to_Ru_ang": 2.27}}, "orbital_levels_from_the_vacuum_eV": {"about": "An empty level within 1.2 eV of the vacuum is left out.", "r²SCAN+rVV10": {"free_adsorbate": {"highest_filled": -6.03}}}, "runs_below": "They are those on the slab with its adsorbate, and any that ran out of memory. The references' had like inputs, and are left out with their warnings. The first steps were stopped after six on purpose, which the DFT code can call a failure.", "run_times": ["relaxations with a learned potential, and not DFT (70 atoms): 25 s on one shared H100.", "search for poses with the learned potential PET-MAD-S 1.6.0 and D3 (70 atoms): 756 s on 16 vCPUs (AMD EPYC).", "r²SCAN+rVV10 first steps from several poses in the DFT code, 3 runs (70 atoms): 194 to 514 s each on 8 vCPUs (AMD EPYC).", "r²SCAN+rVV10 forces at displaced structures, for vibrations, in the DFT code (70 atoms): 1,323 s on 8 vCPUs (AMD EPYC).", "r²SCAN+rVV10 single point, 2 runs (70 atoms): 223 to 449 s each on 8 vCPUs (AMD EPYC).", "rev-vdW-DF2 relaxation (70 atoms): 124 s on 8 vCPUs (AMD EPYC).", "rev-vdW-DF2 single point (70 atoms): 49 s on 8 vCPUs (AMD EPYC).", "vdW-DF2 relaxation (70 atoms): 176 s on 8 vCPUs (AMD EPYC).", "vdW-DF2 single point (70 atoms): 70 s on 8 vCPUs (AMD EPYC).", "RPBE relaxation (70 atoms): 79 s on 8 vCPUs (AMD EPYC).", "RPBE single point (70 atoms): 49 s on 8 vCPUs (AMD EPYC)."]}